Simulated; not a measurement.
{"formula": "SrYON", "space_group": "Pbcm", "property": "relaxed structure and formation energy", "method": {"name": "r²SCAN", "program": "dft", "known_error": "On compounds other than oxides and halides in our tests, it missed measured formation enthalpies by 0.06 eV per atom and volumes by 1.6% on average. Its competing phases and elements may have used any of our builds. Put on one zero, their energies agreed within 0.13 meV per atom in nine of ten, but about one magnetic run in fifty ended in another state."}, "notes": ["A learned potential took the relaxation's first steps, and DFT finished it. No distortion of lower symmetry was looked for, except any that an order of spins or orbitals brings, so the crystal may be unstable against one.", "The hull is built from a list of measured and predicted phases of these elements, in the same method. Most of those were relaxed by a learned potential and then loosely by DFT, which in a few left the potential's cell as it was.", "In our tests the cohesive energies of 22 transition metals missed by 0.4 eV per atom on average, and a compound carries its elements' errors in proportion.", "Our list of phases has no other structure of this formula, so none was compared.", "The gap in r²SCAN is typically 20 to 30% too narrow, by our tests."], "values": {"formation_energy_eV_per_atom": -2.339, "energy_above_hull_meV_per_atom": 128, "cohesive_energy_eV_per_atom": 5.73, "band_gap_eV": 1.68, "gap_is_direct": true, "least_direct_gap_eV": 1.68, "density_g_per_cm3": 4.61, "volume_Å3_per_atom": 18.61, "magnetic_order": "none", "dimensions_of_bonding": 3, "is_polar": false, "nearest_neighbours_Å": {"Y–O": 2.28, "Y–N": 2.29, "Sr–N": 2.51}, "neighbours": {"Sr": "1 N at 2.51 Å and 4 O at 2.51 Å [SrNO₄ trigonal bipyramid]", "Y": "1 O at 2.28 Å and 4 N (2 at 2.29 and 2 at 2.50 Å) [YON₄ trigonal bipyramid]", "O": "1 Y at 2.28 Å and 4 Sr at 2.51 Å", "N": "4 Y (2 at 2.29 and 2 at 2.50 Å) and 1 Sr at 2.51 Å"}, "shortest_distances_of_other_pairs_Å": {"Y–Y": 3.4, "Sr–Sr": 3.44, "Sr–Y": 3.49}, "lowest_mixture_of_other_formulas": [{"formula": "YN", "space_group": "Fm-3m", "share_of_atoms": 0.5, "formation_energy_eV_per_atom": -1.959, "structure_is_from": "the Materials Project"}, {"formula": "SrO", "space_group": "Fm-3m", "share_of_atoms": 0.5, "formation_energy_eV_per_atom": -2.976, "structure_is_from": "the Materials Project"}], "energy_above_that_mixture_meV_per_atom": 128}, "structure": {"cell": {"a": 8.263, "b": 7.207, "c": 5.001}, "sites": [["Sr", "4d", 0.131, 0.0858, 0.25], ["Y", "4d", 0.3831, 0.5877, 0.25], ["O", "4d", 0.1419, 0.434, 0.25], ["N", "4d", 0.3904, 0.9058, 0.25]], "relaxed_in": "r²SCAN", "before_relaxation": {"source": "a calculated one from the Open Quantum Materials Database", "space_group": "Pbcm", "cell": {"a": 8.302, "b": 7.143, "c": 5.016}, "sites": [["Sr", "4d", 0.1309, 0.0843, 0.25], ["Y", "4d", 0.3828, 0.5867, 0.25], ["O", "4d", 0.1411, 0.4335, 0.25], ["N", "4d", 0.3897, 0.9067, 0.25]]}}, "notes_on_the_results": {"notes": ["Through its 4 O and 1 N, Sr shares edges with 4 Sr and 2 Y, and corners with 4 Sr (Sr–O–Sr 114 to 172°) and 4 Y. Through its 1 O and 4 N, Y shares edges with 2 Sr and 4 Y, and corners with 4 Sr and 4 Y (Y–N–Y 127 to 176°).", "The formation energy is relative to fcc Sr (ferromagnetic in r²SCAN, unlike the real metal; the moments lower that metal by about 8 meV per Sr atom), hcp Y (ferromagnetic in r²SCAN, unlike the real metal; the moments lower that metal by about 40 meV per Y atom), O₂ molecules and N₂ molecules.", "No moments survive from a start with parallel spins.", "The band gap is direct, at Γ."]}, "run_times": {"relaxation_and_ground_state": ["The learned potential PET-MAD, first guess at the structure, which DFT may not use (16 atoms): 11 s on 4 vCPUs (AMD EPYC).", "r²SCAN single point, 2 runs (16 atoms): 14 s (36 k-points, spin-polarised) and 18 s (144 k-points) on 4 vCPUs (AMD EPYC).", "r²SCAN relaxation (16 atoms, 36 k-points, 4 steps): 14 s on 4 vCPUs (AMD EPYC).", "r²SCAN single point with band energies (16 atoms, 36 k-points, bands at 81 k-points): 10 s on 16 vCPUs (AMD EPYC).", "r²SCAN single point with band energies (16 atoms, 36 k-points, bands at 5 k-points): 11 s on 4 vCPUs (AMD EPYC).", "Together these used 7.2 vCPU-minutes."]}}